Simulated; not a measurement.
{"formula": "CaMoO4", "space_group": "I4_1/a", "property": "relaxed structure and ground state", "method": {"name": "RPBE", "program": "dft", "in_general": "The crystal is relaxed with density functional theory in a plane-wave PAW code, using RPBE, a GGA functional, with spin. DFT starts from a learned potential's guess (PET-MAD or PET-OMat) where that lies near the starting structure, and from the starting structure too where the guess goes far. A few collinear magnetic orders are tried wherever a moment survives, and the relaxation keeps the starting symmetry unless such an order lowers it. All this is at 0 K, for perfectly ordered crystals, without zero-point energy, spin–orbit coupling, a Hubbard U or long-range dispersion forces."}, "structure": {"origin_choice": 2, "cell": {"a": 5.363, "c": 11.853}, "sites": [["Ca", "4a", 0, 0.25, 0.125], ["Mo", "4b", 0, 0.25, 0.625], ["O", "16f", 0.1403, 0.0068, 0.7069]], "relaxed_in": "RPBE", "starting_structure": "a measured one from the Crystallography Open Database", "before_relaxation": {"space_group": "I4_1/a", "origin_choice": 2, "cell": {"a": 5.224, "c": 11.428}, "sites": [["Ca", "4a", 0, 0.25, 0.125], ["Mo", "4b", 0, 0.25, 0.625], ["O", "16f", 0.1481, 0.0066, 0.7094]]}}, "values": {"volume_Å3_per_atom": 14.2, "density_g_per_cm3": 3.9, "formation_energy_eV_per_atom": -2.416, "band_gap_eV": 3.45, "least_direct_gap_eV": 3.45, "magnetic_order": "none"}, "measured": ["Measured at 298 K: a = 5.224 Å and c = 11.428 Å (Murai et al., Journal of Mineralogical and Petrological Sciences, 2023; COD 1570754). The relaxed volume is 9.3% larger. In the measured cell, the relaxed fractional coordinates put every atom within 0.05 Å of its measured place."], "notes_on_the_results": {"notes": ["Relaxed CaMoO₄: space group I4_1/a, 12 atoms in the primitive cell, 14.20 Å³ per atom, 3.90 g/cm³", "Neighbours: Ca has 8 O (4 at 2.54 and 4 at 2.56 Å) [CaO₈ triangular dodecahedron]. Mo has 4 O at 1.79 Å [MoO₄ tetrahedron, angles 107 to 114°]. O has 1 Mo at 1.79 Å and 2 Ca at 2.54 and 2.56 Å. The shortest Ca–Mo distance is 3.79 Å, Ca–Ca 4.00 Å and Mo–Mo 4.00 Å.", "Formation energy: −2.416 eV per atom, from fcc Ca (space group Fm-3m), bcc Mo (space group Im-3m) and O₂ molecules.", "Magnetism: no moments survive from a start with parallel spins.", "Band gap (RPBE): 3.45 eV, direct, at Γ."]}, "run_times": {"this_calculation": ["RPBE single point, 2 runs (12 atoms): 5 s (245 k-points) and 7 s (75 k-points, spin-polarised) on 4 vCPUs (Intel Xeon).", "RPBE relaxation (12 atoms, 75 k-points, 7 steps): 19 s on 4 vCPUs (Intel Xeon).", "RPBE single point with band energies, 2 runs (12 atoms, 75 k-points): 2 s (bands at 3 k-points) and 8 s (bands at 80 k-points) on 4 vCPUs (Intel Xeon).", "Together these used 2.7 vCPU-minutes."]}}